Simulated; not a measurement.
{"formula": "ScPdSb", "space_group": "F-43m", "property": "elastic stiffness", "method": {"name": "r²SCAN, from the stresses under strains of about 1% with the atoms relaxed, at 0 K", "program": "dft", "known_error": "In our tests of r²SCAN on semiconductors and insulators without moments, the bulk modulus was typically 6% from the measured one (167 crystals), and the shear modulus 4%, mostly too high (57)."}, "notes": ["The constants are the independent ones, in Voigt's notation.", "The first three moduli are a polycrystal's, as Hill's means of Reuss's and Voigt's bounds, and they give the sound speeds and the Debye temperature. The hydrostatic bulk modulus is a single crystal's, in the limit of zero pressure. The minimum conductivity is Cahill's estimate of what vibrations alone would carry in the same solid fully disordered, at high temperature, and isn't the crystal's.", "An elastically stable crystal can still have unstable vibrations.", "The values leave out spin–orbit coupling."], "caution": "The crystal's structure or ground state is in some doubt; see the notes after the results.", "values": {"bulk_modulus_GPa": 109, "shear_modulus_GPa": 50.6, "young_modulus_GPa": 132, "poisson_ratio": 0.3, "elastically_stable": true, "elastic_constants_GPa": {"C11": 161, "C12": 82.7, "C44": 60.2}, "density_g_per_cm3": 7.11, "hydrostatic_bulk_modulus_GPa": 109, "bulk_modulus_bounds_GPa": [109, 109], "shear_modulus_bounds_GPa": [49.5, 51.7], "universal_anisotropy_index": 0.22, "bulk_over_shear_modulus": 2.15, "young_moduli_along_x_y_z_GPa": [105, 105, 105], "linear_compressibilities_along_x_y_z_per_TPa": [3.07, 3.07, 3.07], "longitudinal_sound_speed_km_per_s": 4.98, "transverse_sound_speed_km_per_s": 2.67, "mean_sound_speed_km_per_s": 2.98, "debye_temperature_K": 320, "minimum_lattice_thermal_conductivity_W_per_m_K": 0.75}, "structure": {"cell": {"a": 6.342}, "sites": [["Sc", "4a", 0, 0, 0], ["Pd", "4c", 0.25, 0.25, 0.25], ["Sb", "4b", 0.5, 0.5, 0.5]], "relaxed_in": "r²SCAN", "starting_structure": "a calculated one from the Materials Project"}, "ground_state": {"method": "r²SCAN", "program": "dft", "energy_above_hull_meV_per_atom": 0, "magnetic_order": "none"}, "notes_on_the_results": {"notes": ["The remaining notes are on the crystal's structure and ground state.", "Without spin–orbit coupling, a narrow gap in r²SCAN of a compound of Sb, Te, Hg or Tl can be too wide as well as too narrow."]}, "run_times": {"this_property": ["r²SCAN relaxation in a fixed cell for the elastic constants, 2 runs (3 atoms, 17×17×17 k-mesh): 36 s (4 steps) and 61 s (5 steps) on 16 vCPUs (AMD EPYC)."]}}